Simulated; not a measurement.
{"formula": "LiYF4", "space_group": "I4_1/a", "property": "relaxed structure and ground state", "method": {"name": "PBE", "program": "VASP 6.6.1", "in_general": "The crystal is relaxed with density functional theory in VASP, a plane-wave PAW code, using PBE, a GGA functional, with spin. DFT starts from a learned potential's guess (PET-MAD or PET-OMat) where that lies near the starting structure, and from the starting structure too where the guess goes far. A few collinear magnetic orders are tried wherever a moment survives, and the relaxation keeps the starting symmetry unless such an order lowers it. All this is at 0 K, for perfectly ordered crystals, without zero-point energy, spin–orbit coupling, a Hubbard U or long-range dispersion forces. VASP gives the energies, forces and stresses, and our own optimiser moves the atoms and the cell, with the stress corrected for the finite cutoff."}, "structure": {"origin_choice": 2, "cell": {"a": 5.232, "c": 10.822}, "sites": [["Li", "4a", 0, 0.25, 0.125], ["Y", "4b", 0, 0.25, 0.625], ["F", "16f", 0.1658, 0.0325, 0.7944]], "relaxed_in": "PBE", "starting_structure": "a measured one from the Crystallography Open Database", "before_relaxation": {"space_group": "I4_1/a", "origin_choice": 2, "cell": {"a": 5.164, "c": 10.741}, "sites": [["Li", "4a", 0, 0.25, 0.125], ["Y", "4b", 0, 0.25, 0.625], ["F", "16f", 0.1645, 0.0317, 0.7937]]}}, "values": {"volume_Å3_per_atom": 12.34, "density_g_per_cm3": 3.85, "formation_energy_eV_per_atom": -3.761, "band_gap_eV": 7.92, "least_direct_gap_eV": 7.97, "magnetic_order": "none"}, "measured": ["Measured at an unlisted temperature: a = 5.164 Å and c = 10.741 Å (Garcia and Ryan, Acta Crystallographica C, 1993; COD 2001129). The relaxed volume is 3.4% larger. In the measured cell, the relaxed fractional coordinates put every atom within 0.02 Å of its measured place."], "notes_on_the_results": {"notes": ["Relaxed LiYF₄: space group I4_1/a, 12 atoms in the primitive cell, 12.34 Å³ per atom, 3.85 g/cm³", "Neighbours: Li has 4 F at 1.92 Å [LiF₄ tetrahedron, angles 102 to 126°]. Y has 8 F (4 at 2.26 and 4 at 2.33 Å) [YF₈ triangular dodecahedron]. F has 1 Li at 1.92 Å and 2 Y at 2.26 and 2.33 Å. The shortest Li–Y distance is 3.70 Å, Li–Li 3.76 Å and Y–Y 3.76 Å.", "Formation energy: −3.761 eV per atom, from bcc Li (space group Im-3m), hcp Y (space group P6_3/mmc) and F₂ molecules.", "Magnetism: no moments survive from a start with parallel spins.", "Band gap (PBE): 7.92 eV, indirect, from the zone-boundary point k = (0, 0, 1) to Γ. The least direct gap is 7.97 eV, at Γ. Here k is in the reciprocal axes of the conventional cell."]}, "run_times": {"this_calculation": ["VASP, PBE single point, 2 runs (12 atoms): 21 s (32 k-points, spin-polarised, light settings) and 34 s (128 k-points) on 16 vCPUs (Intel Xeon).", "The learned potential PET-OMat, finite-difference Hessian to precondition DFT's relaxation (12 atoms): 10 s on 4 vCPUs (AMD EPYC).", "VASP, PBE relaxation (12 atoms, 32 k-points, 3 steps): 79 s on 16 vCPUs (AMD EPYC).", "VASP, PBE single point with band energies (12 atoms, 75 k-points, bands at 86 k-points): 58 s on 16 vCPUs (AMD EPYC).", "Together these used 52 vCPU-minutes."]}}